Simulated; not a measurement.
{"material": "amorphous Ge₃₉Te₃₃Se₂₈", "family": "selector and phase-change alloys", "design": {"base": "Ge", "second": "Te", "second_percent": 33, "third": "Se", "third_percent": 28, "fourth": null, "fourth_percent": 0}, "nominal_atomic_percent": {"Ge": 39.0, "Se": 28.0, "Te": 33.0}, "method": "One cell of this glass, which learned potentials quenched from the melt and DFT then relaxed. One cell's values scatter about the glass's. The melts were cooled under a load, which was chosen to bring six trial glasses near their measured densities. So fast a quench leaves more disorder than a real glass has, and the composition may really crystallise or unmix. VASP then calculated the cells in r²SCAN+rVV10 at one k-point, without spin. A learned potential proposes how the ions follow a strain or a field, and directions in which it slides are pinned. That can leave one cell's modulus a fifth too high. The moduli are Voigt's averages, an upper bound. Neighbours are counted within 0.4 Å of the sum of their covalent radii but not across four-membered rings, and their means are over the atoms. The mean bond length averages each kind of bond's median. The formation energy is from the elements' crystals and molecules, with no correction. The electrons' responses are plain r²SCAN's. The spectrum is of independent electrons on a finer mesh, with the empty bands raised by HSE06's shift. Tauc's line is fitted where α is 100,000 to 400,000 per cm. The index is at 1550 nm, from that spectrum alone. The index leaves out the defects' absorption, below the Tauc gap or under 0.25 eV in r²SCAN. A nearly gapless cell's index can be a fifth from the others'.", "check_against_measurements": {"summary": "Against measurements on chalcogenide films and glasses, this method's mean error, and its root-mean-square error in a change, were: density 3% low and 4% (32 cases, and 1 with no value); Young's modulus 14% low and 20% (32 cases); index 7% high and 11% (18 cases); dielectric constant κ 4% high and 24% (8 cases, and 2 with no value); Tauc gap 22% low and 29% (27 cases). Over amorphous materials of all sorts, they were 1% high and 2% for 50 bond lengths, and 1% high and 13% for 53 coordination numbers. Between like materials the Tauc gap did no better than predicting no change. There were too few cases to judge dielectric constant κ. No formation energy or thermal conductivity was compared.", "properties": {"density": {"bar": "met", "least_change_taken_as_resolved": "10%"}, "Young's modulus": {"bar": "missed, with an error in a change of 20%, against a bar of 13% and 44% for predicting no change", "least_change_taken_as_resolved": "22%"}, "refractive index": {"bar": "missed, with an error in a change of 11%, against a bar of 3.5% and 22% for predicting no change", "least_change_taken_as_resolved": "13%"}, "mean bond length": {"bar": "missed, with an error in a change of 2.7% among films, against a bar of 2% and 22% for predicting no change", "least_change_taken_as_resolved": "4%"}, "mean coordination number": {"bar": "missed, with an error in a change of 13% (15% among films), against a bar of 10% and 69% for predicting no change", "least_change_taken_as_resolved": "17%"}}, "failed": {"Tauc gap, between like materials": "an error in a change of 29%, against a bar of 9% and 24% for predicting no change"}}, "atoms_in_the_cell": {"Ge": 39, "Se": 28, "Te": 33}, "density_g_per_cm3": 4.91, "youngs_modulus_gpa": 20.731, "mean_coordination": 2.8, "mean_bond_length_angstrom": 2.53, "formation_energy_ev_per_atom": -0.049, "bulk_modulus_gpa": 15.759, "shear_modulus_gpa": 8.093, "failures": [], "structure_from_the_learned_potential": {"cubic_cell_side_angstrom": 14.57, "positions_angstrom": {"Ge": [[7.127, 8.541, 4.294], [9.676, 4.642, 5.05], [1.719, 12.78, 12.371], [13.365, 3.627, 12.237], [14.157, 11.916, 5.88], [12.419, 12.07, 12.191], [4.149, 2.105, 7.116], [11.452, 10.163, 13.95], [5.112, 9.968, 6.79], [6.582, 14.095, 4.103], [3.342, 11.946, 1.496], [11.578, 10.503, 2.823], [14.455, 3.098, 14.47], [4.412, 6.461, 14.124], [3.215, 0.56, 14.028], [5.504, 0.04, 0.205], [8.786, 10.271, 5.056], [7.571, 0.925, 7.712], [3.065, 10.507, 5.559], [7.156, 6.856, 2.467], [12.242, 8.934, 10.598], [1.482, 5.817, 11.653], [10.837, 7.232, 7.495], [0.722, 2.862, 9.066], [10.547, 10.799, 6.787], [13.709, 4.721, 1.807], [1.07, 9.957, 10.468], [11.503, 0.147, 6.42], [7.116, 11.878, 9.027], [12.65, 2.096, 4.375], [8.117, 4.979, 8.341], [3.587, 8.58, 2.84], [2.823, 6.296, 7.558], [2.909, 12.376, 3.938], [11.398, 1.32, 14.067], [9.134, 9.996, 10.736], [1.261, 3.826, 4.92], [9.05, 13.757, 13.506], [3.433, 1.332, 3.213]], "Se": [[10.38, 7.96, 11.635], [14.385, 13.022, 11.0], [2.718, 10.688, 12.212], [9.348, 9.011, 8.087], [0.79, 5.569, 3.369], [10.479, 5.211, 8.626], [3.065, 0.069, 11.714], [2.024, 6.499, 13.93], [13.196, 13.403, 7.452], [1.688, 13.401, 0.313], [2.149, 8.479, 4.724], [7.351, 1.471, 5.405], [9.783, 0.326, 0.925], [11.374, 11.177, 10.095], [13.682, 5.912, 11.707], [5.507, 12.251, 0.561], [10.608, 7.019, 5.164], [11.801, 3.738, 2.888], [12.036, 2.456, 6.661], [13.545, 0.958, 0.474], [0.415, 1.748, 4.186], [7.408, 4.834, 6.111], [7.724, 7.744, 0.307], [3.626, 3.331, 4.831], [13.97, 9.249, 12.18], [5.493, 9.977, 3.222], [11.506, 0.02, 4.038], [4.138, 14.149, 5.025]], "Te": [[0.417, 12.985, 3.67], [1.849, 0.92, 7.898], [7.818, 2.74, 9.589], [12.862, 11.762, 1.029], [13.247, 7.131, 0.827], [2.122, 3.343, 11.243], [5.641, 8.731, 13.823], [6.935, 11.794, 6.227], [10.848, 8.223, 1.691], [12.678, 9.776, 5.185], [4.314, 4.368, 8.542], [13.202, 8.042, 8.345], [8.573, 4.766, 2.53], [4.544, 6.142, 2.267], [6.889, 0.341, 12.628], [2.641, 7.525, 10.103], [9.266, 11.695, 2.947], [8.887, 11.165, 13.591], [4.83, 10.4, 9.295], [6.018, 1.661, 2.184], [5.916, 7.524, 6.351], [2.275, 9.664, 0.884], [7.752, 5.636, 11.948], [2.508, 2.914, 0.285], [1.528, 11.278, 7.456], [5.525, 4.399, 12.97], [6.918, 6.902, 9.67], [5.676, 14.144, 8.827], [11.028, 3.794, 13.458], [9.633, 13.894, 7.988], [12.921, 2.29, 9.994], [0.403, 4.842, 7.261], [10.934, 14.516, 11.815]]}}, "structure_relaxed_by_dft": {"cubic_cell_side_angstrom": 14.628, "positions_angstrom": {"Ge": [[7.058, 8.527, 4.454], [9.746, 4.68, 5.122], [1.711, 12.695, 12.529], [13.527, 3.263, 12.088], [14.192, 12.119, 5.908], [12.38, 11.945, 12.279], [4.193, 2.283, 7.032], [11.433, 10.147, 14.089], [5.118, 10.238, 6.985], [6.69, 14.274, 4.038], [3.346, 11.991, 1.581], [11.609, 10.581, 2.876], [14.495, 3.123, 14.472], [4.376, 6.45, 14.188], [3.232, 0.518, 14.046], [5.515, 14.601, 0.152], [8.788, 10.248, 5.076], [7.576, 1.083, 7.585], [3.081, 10.694, 5.688], [7.063, 6.877, 2.576], [12.435, 8.837, 10.67], [1.432, 5.718, 11.715], [11.074, 7.097, 7.551], [0.62, 2.82, 8.86], [10.539, 10.827, 6.785], [13.872, 4.849, 1.804], [1.22, 9.857, 10.542], [11.577, 0.274, 6.356], [7.187, 12.095, 9.159], [12.669, 2.237, 4.211], [8.134, 5.108, 8.414], [3.601, 8.651, 2.984], [2.627, 6.525, 7.615], [2.916, 12.502, 4.0], [11.505, 1.206, 14.139], [9.209, 9.583, 10.589], [1.282, 4.01, 4.77], [9.082, 13.682, 13.569], [3.401, 1.328, 3.141]], "Se": [[10.594, 7.785, 11.659], [14.355, 13.165, 11.378], [2.719, 10.618, 12.416], [9.504, 8.859, 8.046], [0.736, 5.918, 3.499], [10.505, 5.122, 8.704], [3.045, 14.52, 11.766], [1.99, 6.385, 13.986], [13.174, 13.546, 7.498], [1.738, 13.434, 0.364], [2.195, 8.619, 4.892], [7.382, 1.681, 5.289], [9.827, 0.213, 0.899], [11.489, 11.024, 10.119], [13.706, 5.724, 11.895], [5.556, 12.288, 0.717], [10.982, 6.939, 5.221], [11.826, 3.93, 2.847], [12.15, 2.579, 6.526], [13.609, 0.92, 0.539], [0.399, 1.976, 3.944], [7.475, 5.125, 6.162], [7.663, 7.724, 0.389], [3.633, 3.39, 4.702], [14.144, 9.213, 12.242], [5.506, 10.039, 3.336], [11.657, 0.052, 3.982], [4.226, 14.282, 4.991]], "Te": [[0.429, 13.165, 3.704], [1.927, 0.966, 7.721], [7.615, 2.824, 9.548], [12.851, 11.847, 1.043], [12.986, 7.078, 0.563], [2.07, 3.297, 11.024], [5.637, 8.705, 13.838], [7.069, 11.893, 6.334], [10.868, 8.23, 1.896], [12.731, 9.951, 5.266], [4.293, 4.619, 8.328], [13.414, 7.869, 8.462], [8.593, 4.863, 2.61], [4.461, 6.212, 2.312], [6.942, 0.204, 12.632], [2.749, 7.504, 10.332], [9.326, 11.829, 3.093], [8.863, 11.131, 13.657], [4.808, 10.699, 9.49], [6.021, 1.648, 2.123], [5.816, 7.765, 6.623], [2.218, 9.697, 1.076], [7.841, 5.406, 12.124], [2.588, 2.845, 0.228], [1.417, 11.364, 7.544], [5.485, 4.35, 13.076], [7.044, 6.963, 9.988], [5.683, 14.261, 8.654], [11.069, 3.577, 13.333], [9.654, 14.146, 7.914], [12.886, 2.198, 9.664], [0.356, 4.868, 7.097], [11.011, 14.357, 11.891]]}}, "run_times": ["melt and quench on a learned NEP in LAMMPS, and an anneal on PET-MAD-S 1.6, 6 runs (100 atoms): 1,292 to 1,329 s each on 4 vCPUs (AMD EPYC).", "r²SCAN+rVV10 relaxation in VASP, 6 runs (100 atoms): 443 to 933 s each on 16 vCPUs (AMD EPYC, Intel Xeon).", "r²SCAN response to a field in VASP, 4 runs (100 atoms): 1,402 to 2,676 s each on 16 vCPUs (AMD EPYC, Intel Xeon).", "r²SCAN+rVV10 force constants in VASP, 4 runs (100 atoms): 388 to 772 s each on 16 vCPUs (AMD EPYC, Intel Xeon).", "r²SCAN+rVV10 elastic constants in VASP, 6 runs (100 atoms): 545 to 887 s each on 16 vCPUs (AMD EPYC, Intel Xeon).", "HSE06 levels in VASP, 4 runs (100 atoms): 149 to 230 s each on 16 vCPUs (AMD EPYC, Intel Xeon).", "r²SCAN optical spectrum in VASP, 4 runs (100 atoms): 334 to 633 s each on 16 vCPUs (AMD EPYC, Intel Xeon)."]}